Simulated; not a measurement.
{"formula": "CsGdMgTe3", "space_group": "Cmcm", "property": "effective masses", "method": {"name": "r²SCAN+rVV10 without spin–orbit coupling or phonons, as the bare bands' conductivity masses, averaged over each edge's carriers at 300 K", "program": "The DFT code and BoltzTraP2 26.3.1"}, "notes": ["A carrier's mass is the harmonic mean over directions.", "The distance to the next band is the least at one k-point, among the states within 0.1 eV of the edge.", "Spin–orbit coupling on its heavy atoms can change the masses markedly.", "The moments are held in their order, which a real crystal may have lost at 300 K. Another order, even of nearly the same energy, can halve or double a heavy mass.", "Values are capped at 50 mₑ. A heavier mass is only rough, and the interpolation's noise can make it far too light.", "The remaining notes are on the crystal's structure and ground state.", "The gap in r²SCAN+rVV10 is typically 20 to 30% too narrow, by our tests.", "With spin–orbit coupling a gap in r²SCAN+rVV10 is usually too narrow, so it needn't be nearer the real one than the gap without.", "r²SCAN+rVV10 can choose the wrong magnetic order, or give one to a crystal that really has none."], "caution": "Some of these results are doubtful; see the notes after them.", "values": {"electron_mass_mₑ": 27, "electron_masses_by_direction_mₑ": {"along c": 14, "along a": 27, "along b": "over 50"}, "electron_density_of_states_mass_mₑ": 19, "effective_density_of_conduction_states_at_300_K_per_cm3": 2.1e+21, "distance_to_the_next_conduction_band_of_its_spin_eV": 0.0, "hole_mass_mₑ": 0.66, "hole_masses_by_direction_mₑ": {"along a": 0.27, "along c": 1.9, "along b": 2.7}, "hole_density_of_states_mass_mₑ": 1.0, "effective_density_of_valence_states_at_300_K_per_cm3": 2.7e+19, "distance_to_the_next_valence_band_of_its_spin_eV": 0.01}, "structure": {"cell": {"a": 4.534, "b": 16.693, "c": 11.898}, "sites": [["Cs", "4c", 0, 0.2558, 0.25], ["Gd", "4a", 0, 0, 0], ["Mg", "4c", 0, 0.5395, 0.25], ["Te", "4c", 0, 0.9397, 0.25], ["Te", "8f", 0, 0.3758, 0.5515]], "relaxed_in": "r²SCAN+rVV10", "starting_structure": "a calculated one, made by putting other elements into a structure from the Materials Project or the Crystallography Open Database and relaxing it with the learned potential PET-OMat"}, "ground_state": {"method": "r²SCAN+rVV10", "program": "dft", "energy_above_hull_meV_per_atom": 0, "magnetic_order": "antiferromagnetic"}, "notes_on_the_results": {"notes": ["Electrons: 13.7 mₑ along c, 27.0 along a and 350 along b, with a harmonic mean of 26.6. Their density-of-states mass, with all bands and valleys, is 19.2 mₑ. Two bands of one spin meet at the edge, to within 5 meV.", "The conduction bottom is probably gadolinium's empty 4f level, as it chiefly was in 161 of the 162 similar crystals with such heavy electrons whose edges we analysed. The electrons' masses then depend strongly on where that level falls, and in one repeat a second code's was nearly three times as heavy.", "The magnetic cell is twice as large as the crystal's primitive cell. That folds the bands, so the next band can be the same one, brought from another wavevector.", "The remaining notes are on the crystal's structure and ground state.", "The ground state's band edges weren't searched for again with spin–orbit coupling, so its gap with that may be too wide."], "on_the_method": {"known_error": "We have no test on magnets or on bands as narrow as its electrons', whose masses depend strongly on the functional, and whose real carriers often hop as small polarons."}}, "run_times": {"this_property": ["r²SCAN+rVV10 single point with band energies, 6 runs (24 atoms, 48 k-points, spin-polarised): from 81 s (bands at 24 k-points) to 12 min (bands at 320 k-points) on 16 vCPUs, summing to 35 min.", "BoltzTraP2, band interpolation and Boltzmann transport (24 atoms, 44 bands, 669 irreducible k-points): 25 s on 4 vCPUs (AMD EPYC).", "Together these used 9.2 vCPU-hours."]}}